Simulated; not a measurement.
{"formula": "Sc2IrSi2", "space_group": "C2/m", "property": "relaxed structure and formation energy", "method": {"name": "r²SCAN", "program": "dft", "known_error": "On alloys and other crystals with few anions or none in our tests, it missed measured formation enthalpies by 0.05 eV per atom and volumes by 1.5% on average. Its competing phases and elements may have used any of our builds. Put on one zero, their energies agreed within 0.13 meV per atom in nine of ten, but about one magnetic run in fifty ended in another state."}, "notes": ["A learned potential took the relaxation's first steps, and DFT finished it. No distortion of lower symmetry was looked for, except any that an order of spins or orbitals brings, so the crystal may be unstable against one.", "The values with spin–orbit coupling rest on a further run, with no atom moved. All the others leave it out.", "The hull is built from a list of measured and predicted phases of these elements, in the same method. Most of those were relaxed by a learned potential and then loosely by DFT, which in a few left the potential's cell as it was.", "In our tests the cohesive energies of 22 transition metals missed by 0.4 eV per atom on average, and a compound carries its elements' errors in proportion.", "The states at the Fermi level are averaged over about 0.1 eV.", "A label such as Sc1 counts that element's sites, in the structure's order.", "The formation energy is relative to hcp Sc (ferromagnetic in r²SCAN, unlike the real metal; the moments lower that metal by about 40 meV per Sc atom), fcc Ir and diamond Si."], "structure": {"cell": {"a": 10.103, "b": 4.048, "c": 9.489, "beta": 118.55}, "sites": [["Sc", "4i", 0.0057, 0, 0.1781], ["Sc", "4i", 0.1817, 0, 0.6075], ["Ir", "4i", 0.2742, 0, 0.1296], ["Si", "4i", 0.3631, 0, 0.9316], ["Si", "4i", 0.4829, 0, 0.621]], "relaxed_in": "r²SCAN", "before_relaxation": {"source": "a calculated one, made by putting other elements into a structure from the Materials Project or the Crystallography Open Database and relaxing it with the learned potential PET-OMat", "space_group": "C2/m", "cell": {"a": 10.155, "b": 4.07, "c": 9.479, "beta": 118.54}, "sites": [["Sc", "4i", 0.0088, 0, 0.1813], ["Sc", "4i", 0.1805, 0, 0.6057], ["Ir", "4i", 0.273, 0, 0.1297], ["Si", "4i", 0.3641, 0, 0.9333], ["Si", "4i", 0.4831, 0, 0.6216]]}}, "values": {"formation_energy_eV_per_atom": -1.055, "energy_above_hull_meV_per_atom": 42, "cohesive_energy_eV_per_atom": 5.96, "band_gap_eV": 0.0, "states_at_fermi_level_per_eV_per_atom": 0.52, "unenhanced_sommerfeld_coefficient_mJ_per_K2_per_mol_of_atoms": 1.22, "density_g_per_cm3": 6.59, "volume_Å3_per_atom": 17.04, "magnetic_order": "none", "formation_energy_with_spin_orbit_eV_per_atom": -1.05, "band_gap_with_spin_orbit_eV": 0.0, "states_at_fermi_level_with_spin_orbit_per_eV_per_atom": 0.53, "dimensions_of_bonding": 3, "is_polar": false, "nearest_neighbours_Å": {"Ir–Si": 2.36, "Sc–Si": 2.73}, "neighbours": {"Sc1": "6 Si (2 at 2.74, 2 at 2.87 and 2 at 2.90 Å), 4 Ir (1 at 2.94 and 3 at 2.96 Å) and 5 Sc at 3.33 to 3.58 Å [1 more Si at 3.36 Å]", "Sc2": "6 Si at 2.73 to 2.98 Å, 2 Ir at 3.08 Å and 7 Sc at 3.24 to 3.58 Å", "Ir": "4 Si (2 at 2.36, 1 at 2.44 and 1 at 2.46 Å), 6 Sc (1 at 2.94, 3 at 2.96 and 2 at 3.08 Å) and 2 Ir at 3.04 Å", "Si1": "3 Ir (2 at 2.36 and 1 at 2.44 Å), 1 Si at 2.43 Å and 5 Sc (1 at 2.73, 2 at 2.87 and 2 at 2.90 Å)", "Si2": "1 Ir at 2.46 Å, 1 Si at 2.48 Å and 7 Sc at 2.74 to 2.98 Å"}, "lowest_mixture_of_other_formulas": [{"formula": "Sc3IrSi3", "space_group": "Pnma", "share_of_atoms": 0.7, "formation_energy_eV_per_atom": -1.04, "structure_is_from": "the Materials Project"}, {"formula": "ScIrSi", "space_group": "Pnma", "share_of_atoms": 0.3, "formation_energy_eV_per_atom": -1.234, "structure_is_from": "the Materials Project"}], "energy_above_that_mixture_meV_per_atom": 42}, "notes_on_the_results": {"notes": ["Another structure of this formula, one from OQMD in space group P4/mbm, lies 30 meV per atom below the crystal. That structure has a formation energy of −1.085 eV per atom and 16.5 Å³ per atom, and is listed with 10 atoms in its primitive cell. On its own mesh of k-points, that structure's gap is zero in r²SCAN.", "The relaxed crystal is itself among the listed phases, one built by analogy with a form of Sc₂CoSi₂.", "No lower state came from starting with parallel or opposed spins."]}, "run_times": {"relaxation_and_ground_state": ["The learned potential PET-MAD, first guess at the structure, which DFT may not use (10 atoms): 10 s on 4 vCPUs (Intel Xeon).", "r²SCAN single point, 5 runs (10 atoms): from 9 s (240 k-points, light settings) to 26 s (72 k-points, spin-polarised) on 4 vCPUs, summing to 86 s.", "r²SCAN single point, 9 runs: from 8 s (10 atoms, 225 k-points, spin-polarised, light settings) to 34 s (20 atoms, 120 k-points, spin-polarised, light settings) on 16 vCPUs, summing to 2.3 min.", "r²SCAN relaxation (10 atoms, 240 k-points, 6 steps): 12 s on 16 vCPUs (Intel Xeon).", "r²SCAN single point with band energies (10 atoms, 288 k-points, bands at 348 k-points): 11 s on 16 vCPUs (AMD EPYC).", "r²SCAN single point with density of states (10 atoms, 135 k-points, 1,080-point k-mesh for the density of states): 9 s on 16 vCPUs (Intel Xeon).", "r²SCAN+SOC single point with density of states (10 atoms, 135 k-points, 1,080-point k-mesh for the density of states): 38 s on 16 vCPUs (AMD EPYC).", "Together these used 62 vCPU-minutes."]}}